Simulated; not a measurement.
{"property": "core-level binding energies and their shifts (XPS)", "surface": "amorphous HfO₂ with 6.7 OH per nm²", "species": "What this step leaves on the surface.", "step": "First ligand exchange, on amorphous HfO₂ with 6.7 OH per nm²: Ta(NMe₂)₅ binds at O–H and loses NMe₂ as HNMe₂", "equation": "O–H* + Ta(NMe₂)₅ → O–Ta(NMe₂)₄* + HNMe₂", "notation": "A star marks what is bound to the surface. NMe₂ is dimethylamido.", "molecules": ["Ta(NMe₂)₅, pentakis(dimethylamido)tantalum (PDMAT)", "HNMe₂, dimethylamine"], "structure_from": "r²SCAN+rVV10 in our DFT code relaxed it, after a search with a learned potential. In that functional the step's energy is -2.14 eV, where a negative one is downhill. That doesn't show that the step occurs, and the product may have lower forms.", "series": ["Core levels after a step on several surfaces: Ta(NMe₂)₅ binds at X–H and loses NMe₂ as HNMe₂, changing the surface", "Core levels after a step on amorphous HfO₂ with 6.7 OH per nm²: TaL₅ binds at O–H and loses L as HL, changing the ligand L", "Core levels after a step on amorphous HfO₂ with 6.7 OH per nm²: Ta(NMe₂)₅ loses one NMe₂ after another, the first as it arrives from the gas, changing the number of ligands already lost"], "slab": "The slab was cut from a glass that the learned potential PET-MAD-S 1.6 quenched from the melt, and that r²SCAN+rVV10 relaxed to zero stress. Its lower part is held, and carries three split water molecules. That potential placed the water, and annealed the slab, and r²SCAN+rVV10 then chose among several forms. Here its cell has 63 O, 28 Hf, 37 H, Ta, 8 C and 4 N in all, on 1.19 nm², which makes 0.84 of the added species per nm². This is one patch of 1.2 nm² of one glass, whose sites differ from each other and from other patches'.", "definition": "A binding energy is the energy that takes one electron out of that atom's core shell, with the other electrons relaxed and the nuclei held, as in the main line of an X-ray photoelectron spectrum (XPS). It counts from the clean face's vacuum level, with the substrate's own lines held where they are on the clean face, as spectra are aligned in practice. A measured spectrum counts from the sample's Fermi level, and so lies several eV lower, so it's the distances between the lines here, the substrate's included, that compare with one. A shift is this line less the other, so that a positive one is a higher binding energy. Its initial-state part is the change in the depth of the shell's Kohn–Sham level without a hole, and its final-state part is the rest, which is negative where the hole is better screened. Satellites, multiplets and vibrations are left out.", "method": "Plane-wave PAW DFT in VASP 6.6.1, in r²SCAN, HSE06 and PBEsol, all on that one structure, with a cutoff of 450 eV, real-space projectors, Gaussian smearing of 0.05 eV, the Γ point, and the Coulomb kernel cut off across the vacuum. The PAW files are O, Hf_sv_GW, H, Ta_pv, C and N_GW. Each energy is the difference of two self-consistent total energies, with and without the hole (ΔSCF). The hole is spherical and has no spin, and the rest of the core is frozen. The runs have no spin. The electron leaves the slab. Our own classical correction turns the thin slab, with a hole in every cell, into a thick solid with one hole. It treats the hole as a charge in a layered dielectric (after Komsa and Pasquarello, Phys. Rev. Lett. 110, 095505, 2013), whose permittivity is the slab's own answer to a field in r²SCAN. With a hole the bands' fillings are held, with few or no empty bands, so VASP's warnings of too few bands and of their order are expected. The energy is minimised until a step gains under 3 meV, or for at most 16 steps (twice, if those still gain over 30), in PBEsol from the ground state's orbitals, and then in each other functional from the last one's. That aims at the state which grows out of the ground state, though where the hole pulls an empty level down, electrons can drift into it. Charges are Bader's, from critic2, and count the hole's own. They're only a rough guide to a shift, since a hole makes its atom's basin swell, and the border between two atoms of one element moves easily. So a species' gain of Bader electrons overstates what the hole draws from the slab, most of all where its atom is bonded to the surface. A bond here is a distance within about 0.4 Å of the sum of two covalent radii.", "scale": "The calculation gives only differences, so each functional is made to match one measured line of each element, which no shift depends on: Ta 4f7/2 at 21.6 eV from the Fermi level in tantalum (as given by the X-Ray Data Booklet), with HSE06 made to match r²SCAN on TaCl5 gas instead; N 1s at 405.52 eV in NH3 gas (as given by Jana and Herbert, 2023); C 1s at 290.84 eV in CH4 gas (as given by Wang and Chong, 2025); O 1s at 539.9 eV in H2O gas (as given by Ozaki et al., 2016); Hf 4f7/2 at 14.2 eV from the Fermi level in hafnium (as given by the X-Ray Data Booklet), with HSE06 made to match r²SCAN on HfCl4 gas instead. ", "known_errors": "Our lab check was on OH, water and small molecules on oxides, half of them on TiO₂. r²SCAN missed 14 measured shifts between two lines of one element in one sample by 0.30 eV on average, or 11% of their mean size (HSE06 by 0.31 eV and PBEsol by 0.29 eV), and by 1.1 at most, and had the right sign in 14 of the 14 of 0.2 eV or more. It missed 4 distances between lines of unlike elements by 0.34 eV on average, or 0.16% (HSE06 by 0.26 eV and PBEsol by 0.53 eV), and by 0.5 at most. That met our own marks. It had no case like this one, with such a species on this sort of substrate, so these values' errors may be larger. A transition metal's own line in a compound is less sure: r²SCAN missed 6 measured shifts of Ti, Cr, Fe and Co between gases by 0.45 eV on average, or 18% (HSE06 by 0.30 eV). The scale of Ta and Hf is set in a metallic crystal, and carries over to other materials less well. On such scales r²SCAN's binding energies of gases were off from measurements by -0.1 to +0.1 eV for Sn, -1.2 to -0.3 eV for Ti, -1.1 to -0.3 eV for Cr, +0.3 to +0.4 eV for Fe and +0.2 to +0.9 eV for Co (at most 0.3%), and no other element was tested. A distance between such a line and another element's has that error too, and shifts between like compounds should be surer. On the molecules by which we chose the PAW files, r²SCAN's shifts differed on average from those of all-electron PySCF, whose whole core relaxes, by 0.19 eV for Ta (6%; 3 molecules; 0.07 eV in the final-state part alone), 0.04 eV for N (1%; 8 molecules; 0.02 eV in the final-state part alone), 0.05 eV for C (1%; 10 molecules; 0.03 eV in the final-state part alone), 0.03 eV for O (2%; 8 molecules; 0.05 eV in the final-state part alone) and 0.04 eV for Hf (2%; 3 molecules; 0.25 eV in the final-state part alone). In tests on a few insulators and semiconductors, a line moved by 0.03 eV on average and 0.16 at most with the holes twice as far apart, at the same coverage (21 holes, in PBEsol); by 0.03 eV on average and 0.10 at most with a thicker slab (9 holes, in PBEsol); by 0.01 eV on average and 0.08 at most with a finer k-mesh (15 holes, in PBEsol); by 0.03 eV on average and 0.13 at most with a cutoff of 600 eV and exact projectors (9 holes, in r²SCAN). Between our thin slabs of one compound, the distance of the substrate's own lines from each other varies by up to about 0.4 eV (0.7 in SrTiO₃). No shift of a surface species from a free molecule was checked against measurements, and such a one also has the error of the face's vacuum level. The lines are for this coverage, and include the field of the species in the other cells. In three PBEsol tests outside metals, a quarter of the coverage moved a line by 0.14 to 0.37 eV, or 14 to 27% of the species' change to the vacuum level. A line also depends on its structure: bonds 0.02 Å shorter moved one molecule's Hf 4f by 0.22 eV.", "not_calculated": "The lines of 2 further sorts of atom in or beside the species.", "substrate": {"about": "Its own lines are of a hole on one atom near the clean slab's middle, which is only 6 Å under its outermost atoms, moved by their initial-state shifts to the mean of that element's atoms there.", "binding_energy_eV": {"Hf 4f7/2": {"r²SCAN": 20.53, "HSE06": 20.5, "PBEsol": 20.19}, "O 1s": {"r²SCAN": 534.35, "HSE06": 534.35, "PBEsol": 534.51}}, "standard_deviation_of_those_atoms'_levels_in_r²SCAN_eV": {"Hf": 0.2, "O": 0.3}, "electronic_permittivity_in_the_slab's_middle_in_r²SCAN": 4.4, "change_of_the_vacuum_level_from_the_clean_face's_in_r²SCAN_eV": -0.53}, "lines": [{"line": "Ta 4f7/2", "atom": "Ta1", "which_is": "Ta in C8H24N4Ta, bonded to 4 N, and to 2 O of the surface", "atoms_like_it_with_itself": 1, "bond_lengths_ang": {"N": [2.02, 2.02, 2.03, 2.25], "surface O": [2.05, 2.12]}, "height_over_the_clean_face's_outermost_heavy_atom_ang": 0.8, "binding_energy_eV": {"r²SCAN": 29.81, "HSE06": 29.83, "PBEsol": 29.24}, "shifts": [{"from": "free Ta(NMe2)5's Ta bonded to 5 N", "eV": {"r²SCAN": 0.43, "HSE06": 0.49, "PBEsol": 0.35}, "initial-state_part_in_r²SCAN_eV": 1.21, "final-state_part_in_r²SCAN_eV": -0.78}], "in_r²SCAN": {"bader_charge_without_and_with_the_hole_e": [2.69, 2.42], "species'_gain_of_bader_electrons_with_the_hole": 0.3, "correction_for_the_hole's_images_already_included_eV": 3.14}}, {"line": "N 1s", "atom": "N2", "which_is": "N in C8H24N4Ta, bonded to 2 C and Ta, and to Hf of the surface", "atoms_like_it_with_itself": 1, "bond_lengths_ang": {"C": [1.46, 1.46], "Ta": [2.25], "surface Hf": [2.31]}, "height_over_the_clean_face's_outermost_heavy_atom_ang": 0.6, "binding_energy_eV": {"r²SCAN": 402.85, "HSE06": 402.98, "PBEsol": 402.98}, "shifts": [{"from": "free Ta(NMe2)5's N bonded to 2 C and Ta (the mean of 5 such atoms, at 402.88 eV in r²SCAN, which lie from 402.74 to 403.32)", "eV": {"r²SCAN": -0.03, "HSE06": 0.04, "PBEsol": -0.07}, "initial-state_part_in_r²SCAN_eV": 0.76, "final-state_part_in_r²SCAN_eV": -0.79}], "in_r²SCAN": {"bader_charge_without_and_with_the_hole_e": [-1.27, -1.21], "species'_gain_of_bader_electrons_with_the_hole": 0.18, "correction_for_the_hole's_images_already_included_eV": 3.07}}, {"line": "C 1s", "atom": "C3", "which_is": "C in C8H24N4Ta, bonded to 3 H and N", "atoms_like_it_with_itself": 8, "bond_lengths_ang": {"H": [1.09, 1.1, 1.1], "N": [1.45]}, "height_over_the_clean_face's_outermost_heavy_atom_ang": 3.6, "binding_energy_eV": {"r²SCAN": 290.41, "HSE06": 290.48, "PBEsol": 290.35}, "shifts": [{"from": "free Ta(NMe2)5's C bonded to 3 H and N", "eV": {"r²SCAN": -0.26, "HSE06": -0.21, "PBEsol": -0.29}, "initial-state_part_in_r²SCAN_eV": 0.52, "final-state_part_in_r²SCAN_eV": -0.78}], "in_r²SCAN": {"bader_charge_without_and_with_the_hole_e": [0.43, -0.76], "species'_gain_of_bader_electrons_with_the_hole": 0.16, "range_of_the_like_atoms'_initial-state_shifts_from_this_one_eV": [-0.24, 0.22], "correction_for_the_hole's_images_already_included_eV": 3.37}}, {"line": "N 1s", "atom": "N4", "which_is": "N in C8H24N4Ta, bonded to 2 C and Ta", "atoms_like_it_with_itself": 3, "bond_lengths_ang": {"C": [1.45, 1.46], "Ta": [2.02]}, "height_over_the_clean_face's_outermost_heavy_atom_ang": 0.9, "binding_energy_eV": {"r²SCAN": 402.75, "HSE06": 402.81, "PBEsol": 402.86}, "shifts": [{"from": "free Ta(NMe2)5's N bonded to 2 C and Ta (the mean of 5 such atoms, at 402.88 eV in r²SCAN, which lie from 402.74 to 403.32)", "eV": {"r²SCAN": -0.14, "HSE06": -0.13, "PBEsol": -0.19}, "initial-state_part_in_r²SCAN_eV": 0.73, "final-state_part_in_r²SCAN_eV": -0.87}], "in_r²SCAN": {"bader_charge_without_and_with_the_hole_e": [-1.24, -1.17], "species'_gain_of_bader_electrons_with_the_hole": 0.15, "range_of_the_like_atoms'_initial-state_shifts_from_this_one_eV": [-0.22, 0.09], "correction_for_the_hole's_images_already_included_eV": 3.12}}, {"line": "O 1s", "atom": "O5", "which_is": "surface O bonded to H and Hf, and to Ta of the species", "atoms_like_it_with_itself": 1, "bond_lengths_ang": {"H": [1.0], "Hf": [2.14], "species Ta": [2.12]}, "hydrogen_bonds": ["donated to O, 1.62 Å from the H"], "height_over_the_clean_face's_outermost_heavy_atom_ang": 0.0, "binding_energy_eV": {"r²SCAN": 535.63, "HSE06": 535.67, "PBEsol": 535.63}, "shifts": [{"from": "the substrate's own line", "eV": {"r²SCAN": 1.28, "HSE06": 1.32, "PBEsol": 1.12}, "initial-state_part_in_r²SCAN_eV": 0.6, "final-state_part_in_r²SCAN_eV": 0.68}], "in_r²SCAN": {"bader_charge_without_and_with_the_hole_e": [-1.32, null], "correction_for_the_hole's_images_already_included_eV": 3.0}}, {"line": "Hf 4f7/2", "atom": "Hf6", "which_is": "surface Hf bonded to 6 O, and to N of the species", "atoms_like_it_with_itself": 1, "bond_lengths_ang": {"O": [2.02, 2.1, 2.14, 2.18, 2.19, 2.28], "species N": [2.31]}, "height_over_the_clean_face's_outermost_heavy_atom_ang": -1.5, "binding_energy_eV": {"r²SCAN": 21.03, "HSE06": 21.06, "PBEsol": 20.62}, "shifts": [{"from": "the substrate's own line", "eV": {"r²SCAN": 0.5, "HSE06": 0.56, "PBEsol": 0.43}, "initial-state_part_in_r²SCAN_eV": 0.43, "final-state_part_in_r²SCAN_eV": 0.07}], "in_r²SCAN": {"bader_charge_without_and_with_the_hole_e": [2.63, 2.75], "correction_for_the_hole's_images_already_included_eV": 2.88}}, {"line": "O 1s", "atom": "O7", "which_is": "surface O bonded to 2 Hf, and to Ta of the species", "atoms_like_it_with_itself": 1, "bond_lengths_ang": {"Hf": [2.07, 2.19], "species Ta": [2.05]}, "height_over_the_clean_face's_outermost_heavy_atom_ang": -1.2, "binding_energy_eV": {"r²SCAN": 534.69, "HSE06": 534.72, "PBEsol": 534.78}, "shifts": [{"from": "the substrate's own line", "eV": {"r²SCAN": 0.34, "HSE06": 0.37, "PBEsol": 0.27}, "initial-state_part_in_r²SCAN_eV": 0.4, "final-state_part_in_r²SCAN_eV": -0.06}], "in_r²SCAN": {"bader_charge_without_and_with_the_hole_e": [-1.29, -0.79], "correction_for_the_hole's_images_already_included_eV": 2.93}}, {"line": "O 1s", "atom": "O8", "which_is": "surface O bonded to H and 3 Hf", "atoms_like_it_with_itself": 1, "bond_lengths_ang": {"H": [0.96], "Hf": [2.18, 2.28, 2.48]}, "height_over_the_clean_face's_outermost_heavy_atom_ang": -1.6, "binding_energy_eV": {"r²SCAN": 536.94, "HSE06": 536.96, "PBEsol": 536.89}, "shifts": [{"from": "the substrate's own line", "eV": {"r²SCAN": 2.59, "HSE06": 2.61, "PBEsol": 2.38}, "initial-state_part_in_r²SCAN_eV": 1.7, "final-state_part_in_r²SCAN_eV": 0.89}], "in_r²SCAN": {"bader_charge_without_and_with_the_hole_e": [-1.35, -0.84], "correction_for_the_hole's_images_already_included_eV": 2.85}}], "agreement_of_the_functionals": {"shifts_whose_sign_they_agree_on": 7, "shifts_whose_sign_they_disagree_on": 0, "other_shifts_within_0.1_eV_of_zero_in_one_or_more": 1, "their_mean_span": "0.13 eV, or 19% of the shifts' mean size"}, "clean_face's_top_atoms'_binding_energies_in_r²SCAN_eV": ["O bonded to H and 2 Hf, 2.6 Å deep: 535.39", "O bonded to H and 2 Hf, 1.3 Å deep: 536.52", "Hf bonded to 6 O, 3.3 Å deep: 20.79", "O bonded to H and Hf, 1.5 Å deep: 535.20", "Hf bonded to 7 O, 3.3 Å deep: 20.74", "O bonded to 3 Hf, 3.4 Å deep: 534.43", "O bonded to 4 Hf, 3.5 Å deep: 533.94", "O bonded to 4 Hf, 3.2 Å deep: 534.44"], "structure": {"about": "In Å, with z along the outward normal. The atoms with lines are numbered, and the rest of the species and the slab's nearest atoms follow.", "cell_ang": [[11.045, 0.0, 0.0], [-0.301, 10.819, 0.0], [0.0, 0.0, 28.0]], "atoms": ["Ta1 0.00 0.00 0.00", "N2 -0.17 -2.24 -0.14", "C3 -0.98 -0.83 2.87", "N4 1.13 1.67 0.13", "O5 1.78 -0.83 -0.80", "Hf6 0.80 -2.07 -2.23", "O7 -0.53 -0.35 -1.95", "O8 -0.39 -4.01 -2.35", "C 2.55 1.83 0.39", "C 0.47 2.94 0.40", "H 3.00 2.55 -0.30", "H 3.08 0.89 0.31", "H 2.70 2.23 1.40", "H -0.58 2.91 0.11", "H 0.95 3.74 -0.17", "H 0.53 3.20 1.47", "C -2.33 1.49 1.31", "N -1.90 0.63 0.21", "C -3.07 0.38 -0.62", "H -1.51 1.68 2.01", "H -3.16 1.04 1.87", "H -2.69 2.45 0.93", "H -3.88 -0.03 -0.01", "H -2.85 -0.33 -1.41", "H -3.43 1.30 -1.09", "C 0.65 -3.02 0.79", "C -1.56 -2.68 -0.05", "H 1.68 -2.66 0.77", "H 0.66 -4.08 0.49", "H 0.27 -2.96 1.81", "H -2.02 -2.39 0.90", "H -2.15 -2.29 -0.87", "H -1.63 -3.79 -0.06", "N 0.06 -0.29 2.01", "C 1.27 -0.10 2.79", "H -1.92 -0.92 2.33", "H -0.71 -1.81 3.27", "H -1.14 -0.17 3.73", "H 1.13 0.66 3.57", "H 1.55 -1.03 3.30", "H 2.11 0.19 2.17", "H -0.85 -4.24 -1.54", "H 2.52 -0.29 -1.20", "O -0.11 -1.84 -4.03", "Hf -1.39 -0.20 -3.82", "O 2.46 -1.46 -3.38", "H 2.74 -7.80 -2.28", "O 2.05 -3.84 -2.01", "Hf -1.45 -3.71 -4.24", "H -0.62 -6.93 -1.91", "H 4.34 0.99 -1.66", "Hf 1.39 -5.44 -3.34", "O 0.51 -4.27 -4.68", "O 3.75 0.34 -2.04", "H 2.31 -1.92 -4.26", "O -2.54 -2.06 -3.41", "O -2.35 1.64 -3.42", "O 3.07 -6.94 -2.57", "H 2.99 -3.64 -2.13", "O 0.04 -7.03 -2.59", "O -1.81 -5.80 -4.19", "O -4.85 -0.17 -3.64", "O -0.32 1.07 -5.00", "Hf -4.22 1.60 -4.52"]}, "run_times": ["the ground state of a slab in VASP, in PBEsol and then r²SCAN and then HSE06, with its answer to a field (141 atoms): 2,669 s on 16 vCPUs (AMD EPYC).", "a core hole of a slab in VASP, in PBEsol and then r²SCAN and then HSE06, 8 runs (141 atoms): 1,494 to 2,837 s each on 16 vCPUs (AMD EPYC, Intel Xeon)."]}